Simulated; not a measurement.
{"material": "amorphous Bi₅₆Si₃₉Zr₅ oxide", "family": "optical oxide films and glasses", "design": {"base": "Bi", "second": "Zr", "second_percent": 5, "third": "Si", "third_percent": 39, "fourth": null, "fourth_percent": 0}, "nominal_atomic_percent": {"Bi": 20.59, "O": 63.24, "Si": 14.34, "Zr": 1.84}, "method": "One cell of this glass, which learned potentials quenched from the melt and DFT then relaxed. One cell's values scatter about the glass's. Springs kept the hot anions from pairing. So fast a quench leaves more disorder than a real glass has, and the composition may really crystallise or unmix. VASP then calculated the cells in r²SCAN+rVV10 at one k-point, without spin. A cell counts as relaxed if no force is over 0.15 eV/Å. A learned potential proposes how the ions follow a strain or a field, and directions in which it slides are pinned. That can leave one cell's modulus a fifth too high. The moduli are Voigt's averages, an upper bound. Neighbours are counted within 1.32 times the cation's usual distance to its three nearest anions, and their means are over the cations. The mean bond length averages each kind of bond's median. The formation energy is from the elements' crystals and molecules, whose runs had their own cutoff and k-meshes, with no correction. The electrons' responses are plain r²SCAN's. ε∞ and the Born charges are from our DFT code, by perturbation theory on a 3×3×3 mesh, and the ions' part of κ from its r²SCAN+rVV10 forces at one k-point. For the charges and the ions' part, our DFT code first relaxed each cell's atoms and volume again, in r²SCAN+rVV10. ε∞, the other values and any relaxed structure shown are of the cells as VASP had relaxed them. The spectrum is VASP's, of independent electrons on a 2×2×2 mesh, with the empty bands raised by HSE06's shift. Tauc's line is fitted where α is 30,000 to 200,000 per cm, and no gap is given where it ends well below the cells' lowest transitions. The index is at 633 nm, from our DFT code's ε∞, with that spectrum's dispersion.", "check_against_measurements": {"summary": "Against measurements on dense films and bulk glasses of oxides and oxynitrides, this method's mean error, and its root-mean-square error in a change, were: density 1% low and 5% (45 cases); Young's modulus 18% low and 21% (29 cases); index 1% high and 3% (34 cases); dielectric constant κ 3% low and 37% (76 cases); Tauc gap 13% low and 23% (31 cases, and 1 with no value). Over amorphous materials of all sorts, they were 1% high and 2% for 50 bond lengths, and 1% high and 13% for 53 coordination numbers. No formation energy or thermal conductivity was compared. Those cases had ε∞, the Born charges and the forces from VASP, so the index and κ with our DFT code's haven't been compared with measurements.", "properties": {"density": {"bar": "met", "least_change_taken_as_resolved": "12%"}, "Young's modulus": {"bar": "missed, with an error in a change of 21% (23% among films), against a bar of 11% and 64% for predicting no change", "least_change_taken_as_resolved": "26%"}, "refractive index": {"bar": "missed, with an error in a change of 4.1% among films, against a bar of 3.5% and 19% for predicting no change", "least_change_taken_as_resolved": "7%"}, "dielectric constant κ": {"bar": "missed, with an error in a change of 37% (45% among films), against a bar of 15% and 90% for predicting no change", "least_change_taken_as_resolved": "57%"}, "Tauc gap": {"bar": "missed, with an error in a change of 23%, against a bar of 9% and 39% for predicting no change", "least_change_taken_as_resolved": "26%"}, "mean bond length": {"bar": "missed, with an error in a change of 2.7% among films, against a bar of 2% and 22% for predicting no change", "least_change_taken_as_resolved": "4%"}, "mean coordination number": {"bar": "missed, with an error in a change of 13% (15% among films), against a bar of 10% and 69% for predicting no change", "least_change_taken_as_resolved": "17%"}}}, "atoms_in_the_cell": {"Bi": 22, "O": 65, "Si": 15, "Zr": 1}, "density_g_per_cm3": 6.379, "youngs_modulus_gpa": 58.927, "mean_coordination": 4.842, "mean_bond_length_angstrom": 2.093, "formation_energy_ev_per_atom": -2.127, "static_dielectric_constant": 20.337, "refractive_index": 2.045, "tauc_gap_ev": 3.583, "bulk_modulus_gpa": 45.414, "shear_modulus_gpa": 22.951, "electronic_dielectric_constant": 3.981, "hse06_gap_between_levels_at_gamma_ev": 3.839, "failures": [], "structure_from_the_learned_potential": {"cubic_cell_side_angstrom": 11.84, "positions_angstrom": {"Bi": [[2.878, 1.876, 10.602], [0.727, 4.039, 8.126], [0.147, 7.295, 6.147], [6.708, 8.637, 10.09], [7.454, 3.846, 8.804], [3.865, 2.349, 6.689], [0.365, 7.169, 11.022], [6.137, 6.418, 1.555], [0.956, 11.611, 7.658], [0.211, 1.843, 4.866], [6.571, 0.33, 3.923], [2.405, 5.538, 2.447], [11.134, 0.737, 11.035], [9.855, 9.159, 0.785], [3.79, 5.266, 9.045], [6.082, 4.925, 5.967], [0.951, 9.011, 3.151], [8.501, 7.025, 7.556], [10.138, 10.286, 5.637], [3.023, 11.58, 1.683], [3.48, 10.463, 5.387], [3.361, 10.251, 10.442]], "O": [[10.341, 11.459, 1.129], [10.792, 5.261, 7.212], [3.69, 2.089, 0.787], [10.581, 0.785, 3.606], [0.317, 9.359, 5.313], [4.33, 8.315, 10.989], [8.429, 4.012, 6.895], [5.761, 3.278, 7.485], [2.961, 9.876, 3.488], [10.72, 2.896, 6.07], [1.998, 0.057, 11.612], [10.419, 9.939, 3.184], [9.466, 7.05, 3.059], [7.266, 6.751, 5.598], [2.998, 3.369, 8.42], [11.772, 6.404, 4.191], [9.724, 8.092, 5.759], [5.066, 9.197, 5.827], [8.511, 2.985, 2.099], [6.835, 7.948, 2.747], [2.227, 7.112, 5.504], [0.109, 5.256, 11.744], [9.595, 5.059, 4.863], [4.11, 4.705, 1.576], [11.828, 8.538, 0.92], [10.006, 7.123, 11.524], [3.315, 4.925, 4.318], [6.407, 11.22, 6.94], [8.911, 5.482, 9.614], [9.209, 1.371, 10.152], [5.29, 10.52, 9.257], [4.633, 11.308, 11.774], [0.767, 11.162, 2.606], [10.602, 10.266, 10.583], [7.536, 9.751, 5.092], [1.7, 5.72, 9.018], [5.996, 11.471, 2.025], [10.521, 4.732, 2.478], [1.104, 2.91, 11.052], [2.288, 6.933, 0.183], [7.098, 8.734, 7.547], [6.345, 2.378, 3.557], [4.591, 0.239, 4.604], [7.409, 6.884, 11.32], [8.835, 4.853, 0.359], [9.021, 8.454, 9.378], [6.62, 5.684, 8.013], [1.552, 4.622, 6.256], [1.373, 3.767, 1.769], [6.811, 9.687, 0.109], [6.129, 3.257, 1.027], [8.272, 10.822, 9.515], [4.282, 0.67, 7.938], [10.502, 10.23, 7.926], [7.172, 0.385, 11.559], [4.181, 7.471, 1.826], [1.85, 1.421, 6.594], [0.407, 1.032, 9.151], [6.861, 4.912, 3.011], [10.829, 3.025, 0.666], [2.755, 9.524, 0.717], [4.338, 3.803, 10.883], [4.025, 5.538, 6.758], [11.49, 0.218, 6.096], [6.729, 0.966, 9.051]], "Si": [[10.954, 11.417, 2.62], [10.347, 5.84, 3.639], [4.558, 3.467, 0.636], [3.434, 8.026, 0.529], [9.639, 3.905, 1.393], [2.757, 5.589, 5.692], [9.909, 4.277, 6.255], [8.829, 6.085, 11.107], [7.893, 0.466, 10.106], [0.473, 3.789, 0.436], [6.952, 3.395, 2.453], [6.514, 9.665, 6.372], [5.685, 11.777, 8.299], [6.208, 11.143, 0.462], [9.664, 9.937, 9.276]], "Zr": [[8.049, 7.896, 4.241]]}}, "structure_relaxed_by_dft": {"cubic_cell_side_angstrom": 11.698, "positions_angstrom": {"Bi": [[2.579, 1.711, 9.827], [0.634, 3.981, 7.77], [0.133, 7.208, 5.883], [6.685, 8.705, 10.243], [7.149, 3.734, 8.649], [3.993, 2.002, 6.454], [0.454, 6.737, 10.537], [5.884, 6.527, 1.518], [1.014, 10.703, 7.433], [11.453, 1.446, 4.523], [6.958, 0.739, 4.35], [2.314, 5.267, 2.012], [11.259, 0.2, 11.157], [9.6, 8.576, 0.953], [3.973, 5.436, 8.61], [6.081, 4.803, 5.529], [1.225, 9.408, 2.795], [8.25, 6.952, 7.39], [9.853, 10.188, 5.796], [3.324, 1.208, 1.758], [3.65, 10.458, 4.894], [3.536, 10.46, 10.934]], "O": [[9.739, 11.076, 1.142], [10.573, 5.085, 6.967], [4.041, 2.338, 11.373], [9.58, 0.656, 3.719], [0.138, 9.344, 5.374], [4.535, 8.38, 11.343], [8.126, 4.226, 6.618], [5.926, 2.807, 6.702], [2.529, 11.337, 2.969], [10.232, 2.783, 5.66], [2.268, 0.415, 0.091], [9.229, 9.725, 3.339], [9.073, 7.05, 2.814], [7.038, 6.818, 5.474], [3.02, 3.53, 8.374], [11.493, 6.562, 3.891], [9.413, 8.029, 5.781], [4.672, 9.555, 6.599], [8.452, 2.97, 2.194], [6.328, 8.01, 2.906], [2.193, 6.972, 5.215], [0.507, 4.947, 0.003], [9.373, 5.128, 4.604], [4.077, 4.69, 0.927], [11.626, 8.459, 1.382], [10.03, 6.672, 11.392], [3.246, 4.786, 3.911], [6.618, 11.224, 7.271], [8.451, 5.388, 9.455], [9.517, 1.123, 10.29], [5.522, 10.64, 9.656], [4.824, 11.286, 0.756], [11.568, 11.065, 3.039], [10.707, 9.811, 10.561], [7.041, 9.775, 5.234], [1.18, 5.768, 8.7], [6.703, 11.368, 2.56], [10.403, 4.808, 2.25], [0.763, 2.601, 10.565], [2.449, 6.771, 11.358], [6.911, 8.64, 7.697], [6.178, 2.5, 3.418], [4.876, 0.506, 4.95], [7.469, 6.814, 11.533], [8.764, 4.453, 0.136], [8.954, 8.175, 9.356], [6.069, 5.378, 7.781], [1.451, 4.491, 5.876], [1.634, 3.044, 1.45], [6.952, 9.611, 0.494], [6.219, 3.268, 0.801], [8.309, 10.568, 9.788], [4.522, 0.919, 8.241], [10.346, 9.996, 7.949], [7.29, 0.455, 0.062], [3.578, 7.219, 1.971], [2.526, 0.001, 6.217], [0.874, 0.175, 9.213], [6.744, 4.976, 2.789], [10.764, 2.766, 0.798], [2.427, 9.285, 0.754], [5.317, 4.368, 10.208], [3.949, 5.291, 6.353], [11.382, 0.255, 6.268], [7.021, 1.096, 9.282]], "Si": [[9.949, 11.073, 2.731], [10.095, 5.923, 3.382], [4.893, 3.679, 11.638], [3.242, 7.877, 0.526], [9.579, 3.751, 1.334], [2.685, 5.423, 5.305], [9.617, 4.239, 5.943], [8.681, 5.852, 10.989], [8.081, 0.422, 10.356], [0.532, 3.357, 0.28], [6.874, 3.432, 2.29], [6.262, 9.718, 6.676], [5.885, 0.119, 8.592], [6.472, 11.082, 0.993], [9.633, 9.63, 9.353]], "Zr": [[7.786, 8.144, 4.145]]}}, "run_times": ["r²SCAN response to a field in our DFT code, 8 runs (98 to 103 atoms): 30 to 41 s each on one H100.", "r²SCAN+rVV10 relaxation in our DFT code, 4 runs (98 to 103 atoms): 70 to 148 s each on 8 vCPUs (AMD EPYC, Intel Xeon).", "r²SCAN+rVV10 force constants in our DFT code, along moves proposed by the learned potential PET-MAD-S 1.6, 4 runs (98 to 103 atoms): 176 to 426 s each on 8 vCPUs (AMD EPYC, Intel Xeon)."]}